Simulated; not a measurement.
{"formula": "Sc6Mg5Bi", "space_group": "Cmmm", "property": "orbital make-up of the electronic states", "method": {"name": "r²SCAN, with Löwdin's projections of the states", "program": "our DFT code", "known_error": "In our tests on 61 crystals, our DFT code and VASP agreed within 0.05 eV on a centre and 1 point on a share nine times in ten, but another choice of orbitals often changes a share by 10 to 60% of itself, and typically moves a centre by 0.1 eV, or by 0.3 for an early metal's d and 0.7 for a metal's p."}, "notes": ["Our DFT code projects the states on free atoms' orbitals, made orthogonal by Löwdin's method, and our own script averages over energy, so counts and shares are approximate.", "A shell's centre is the mean energy of the middle 80% of its filled states, over all its element's atoms, and its marks are the means around their 10% and 90% points. Its count includes its share of the bonds, so a formally empty shell has one too.", "Energies are from the Fermi level, and states are counted down to −17 eV. A shell may have gaps between its marks, so its centre is a mean and needn't be a level. Weight in a distant band can pull a mark far out, and the centre too.", "Densities of states are of both spins, and are converged to about 5%, except beside narrow peaks and in dips. Those at the Fermi level are averaged over about 0.1 eV, so beside a steep edge they take in its tail.", "The rest of the states lies in shells that aren't named, such as most elements' outer s, or in no orbital, as between the atoms. Most metals' empty p shells aren't projected on, so their neighbours' counts and shares take in part of that weight.", "The d shell of Sc is wide enough to take in part of the neighbours' states, so its weight in the filled states and at the Fermi level can be too high.", "These states are calculated without spin–orbit coupling, which would split Bi 6p."], "caution": "The crystal's structure or ground state is in some doubt; see the notes after the results.", "values": {"filled_shells": {"Sc 3d": {"electrons_per_atom": 2.1, "centre_eV": -1.07, "lower_mark_eV": -3.1, "upper_mark_eV": -0.2}, "Bi 6s": {"electrons_per_atom": 1.7, "centre_eV": -11.71, "lower_mark_eV": -11.8, "upper_mark_eV": -9.5}, "Bi 6p": {"electrons_per_atom": 4.1, "centre_eV": -3.42, "lower_mark_eV": -4.9, "upper_mark_eV": -1.6}}, "states_at_the_fermi_level_per_eV_per_atom": 0.75, "mean_states_per_eV_per_atom_in_ranges_from_the_fermi_level": {"−1.5 to 0 eV": 0.75, "−0.3 to 0 eV": 0.81, "0 to 0.3 eV": 0.63, "0 to 1.5 eV": 1.05}, "shares_at_the_fermi_level_percent": {"Sc 3d": 79, "Bi 6p": 1, "the rest": 20}, "states_at_the_fermi_level_per_eV_per_atom_of_its_element": {"Sc 3d": 1.18, "Bi 6s": 0.006, "Bi 6p": 0.12}}, "structure": {"cell": {"a": 5.162, "b": 15.501, "c": 6.96}, "sites": [["Sc", "4k", 0, 0, 0.2486], ["Sc", "8n", 0, 0.3313, 0.2434], ["Mg", "2b", 0.5, 0, 0], ["Mg", "4i", 0, 0.1641, 0], ["Mg", "4j", 0, 0.1736, 0.5], ["Bi", "2c", 0.5, 0, 0.5]], "relaxed_in": "r²SCAN", "starting_structure": "a calculated one from the Alexandria database"}, "ground_state": {"method": "r²SCAN", "program": "our DFT code", "energy_above_hull_meV_per_atom": 34, "magnetic_order": "antiferromagnetic"}, "notes_on_the_results": {"notes": ["Within 1.5 eV of the Fermi level the density of states, per eV and atom and averaged over about 0.1 eV, is highest (1.80) at the upper end of that range. Within 1.5 eV of the Fermi level it is lowest (0.43) at +0.35 eV.", "The remaining notes are on the crystal's structure and ground state.", "DFT often gives a metal weak moments that the real one lacks, so this one's may not be real.", "In its magnetic order, a distortion strains the crystal by up to 1.6% and shifts atoms by up to 0.03 Å, which is averaged out in the structure that is given."]}, "run_times": {"this_property": ["Our DFT code, r²SCAN single point with density of states (24 atoms, 100 k-points, 630-point k-mesh for the density of states, spin-polarised): 8.7 min on 16 vCPUs (AMD EPYC)."]}}